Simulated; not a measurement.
{"title": "On ScF₃(100) at its fivefold site, one Sc atom takes 1 CH₃CN", "sort": "ligand addition", "process": "A model of a step in thermal atomic layer etching. Materials and reagents are varied systematically, so this pair needn't be a known or workable etch.", "surface": "ScF₃(100) at its fivefold site. The reacting atom is one of the top Sc atoms, chosen for its low coordination. It starts with 5 F as neighbours, of which no F is terminal.", "notation": "Each energy is that of its equation's right side less the left, so it's negative where energy is released. What isn't in square brackets is a gas.", "series": [{"series": "On fluorides and fluorinated surfaces, a metal atom takes 1 CH₃CN", "what_changes": "the surface", "here": "ScF₃(100) at its fivefold site"}, {"series": "On ScF₃(100) at its fivefold site, one Sc atom takes 1 of a neutral base", "what_changes": "the ligand", "here": "CH₃CN"}, {"series": "On ScF₃(100) at its fivefold site, one Sc atom takes one CH₃CN after another", "what_changes": "their number", "here": 1}], "method": {"slab": "The slab was cut from the crystal, at r²SCAN+rVV10's lattice, as a stoichiometric and nonpolar one whose ending the learned potential PET-MAD chose. Both its sides were relaxed in r²SCAN+rVV10 before its lowest atoms were held. For this record DFT relaxed all but the 35 held atoms of the slab's 120 (Sc₃₀F₉₀), in a periodic cell of 12.72 by 12.72 Å at 90° (1.62 nm²) that is 32.5 Å high.", "dft": "Plane-wave PAW DFT in our DFT code, with a cutoff of 570 eV (around which the plane waves fade out), the Γ point alone, Gaussian smearing of 0.02 eV and a dipole correction. Each gas is one molecule in a box, at the same cutoff. Structures were converged on r²SCAN+rVV10's own forces, to 0.03 eV/Å unless a doubt says otherwise, by our optimiser, in which a learned potential only chooses the next point. Each energy is then a single point with a search for lower electronic states, magnetic ones included. The values in HSE06-D3(BJ), rev-vdW-DF2, RPBE and ωB97M-V are such single points on r²SCAN+rVV10's structures, and not those methods' own minima or saddles. RPBE has no dispersion term, so can put a state that dispersion binds, as it does a large adsorbed molecule, far too high.", "search": "Each changed surface was searched with the potential PET-MAD-S 1.6, learned from r²SCAN without spin, with D3(BJ) added, in 144 to 528 relaxations from random starts, short hot dynamics, ligands placed anew and hops of anions. Only forms in which every ligand is whole and bonded to the reacting atom, and no other metal atom has moved by over 1.6 Å, were counted. Those counts include a deeper search, from new starts and with more moves of anions, for the surface without its Sc atom and 3 F. The vacancy was also searched without the limit on moves. More starts were then made from these states' forms and their relatives' (with other ligands, or more or fewer, on this slab or a like one), and most were first relaxed and ranked with a second learned potential. Such a start led DFT to the given form of [the surface without its Sc atom and 3 F] and [the surface without its Sc atom and 3 F, with its other metal atoms free to change sites]. This record's counts and times leave out that ranking, and the starts that weren't kept. Molecules' shapes and spins were searched with the learned potential OrbMol-v2. DFT relaxed the lowest one or few of each, and its own lowest is given. A lower form may exist.", "crystal": "The bulk crystal is ScF₃ in the space group Pm-3m, relaxed in r²SCAN+rVV10, with a 5×5×5 mesh of k-points."}, "known_errors": ["This sort of step hasn't been checked against measurements on surfaces.", "A search with twice the effort and another seed led DFT to a form of one of the changed surfaces over 0.1 eV lower in 11 of 46 repeated cases (by up to 1.33 eV). Those repeats were made without any deeper search. On halides, slabs with 1.5 to 2.1 times the atoms changed 12 cases' energies by 0.076 eV on average (2.1% of their mean size), and by at most 0.22. VASP, on the same structures and where it found the same total moments, changed 26 cases' energies by 0.035 eV on average (1.3% of their mean size), and by at most 0.18. A finer k-mesh changed 24 cases' energies by 0.007 eV on average (0.2% of their mean size), and by at most 0.08.", "With two or more ligands on the atom, one search alone can miss a far lower form. ", "Molecules and crystals passed our check of the changes between like cases, against measured or tabulated enthalpies, which include the vibrations that these energies lack. r²SCAN+rVV10's mean errors, with their shares of the enthalpies' mean size, were 0.17 eV (5%) for 19 sublimations of halides, 0.10 eV (9%) for 13 gaseous dimers and adducts, 0.31 eV (33%) for 9 gas reactions that each exchange two to four F for Cl (half of it from InF₃ alone) and 0.33 eV (35%) for 4 reactions that form gaseous acetylacetonates. In the first two groups its values mostly lie above the enthalpies. On r²SCAN+rVV10's structures the four shares were 4, 8, 50 and 52% in HSE06-D3(BJ); 11, 10, 39 and 46% in rev-vdW-DF2; 43, 42, 41 and 53% in RPBE; 4, 5, 35 and 24% in ωB97M-V.", "Energies are electronic ones, extrapolated to no smearing, with no zero-point, thermal or entropy terms and no spin–orbit coupling. They hold for this slab and coverage, and the slab's size wasn't varied for this case.", "These are differences between minima. No barrier was calculated, nor any decomposition of the ligands, and each gas is the one written molecule, though some would condense or form larger ones."], "doubts": ["Some of these results are doubtful; see the notes after them."], "values": [{"quantity": "energy to take up the last ligand", "definition": "[the starting surface] + CH₃CN → [the surface with 1 CH₃CN on its Sc atom]", "eV": {"r²SCAN+rVV10": -1.55, "HSE06-D3(BJ)": -1.51, "rev-vdW-DF2": -1.39, "RPBE": -0.88, "ωB97M-V": -1.57}, "agreement": "The 4 methods with dispersion agree on the sign, and span 0.18 eV, or 12% of r²SCAN+rVV10's value. RPBE, without dispersion, has the same sign as r²SCAN+rVV10."}, {"quantity": "energy for the atom to leave with its ligands", "definition": "[the surface with 1 CH₃CN on its Sc atom] → [the surface without its Sc atom and 3 F] + ScF₃(CH₃CN)", "eV": {"r²SCAN+rVV10": 5.29, "HSE06-D3(BJ)": 5.77, "rev-vdW-DF2": 4.93, "RPBE": 4.41, "ωB97M-V": 5.39}, "agreement": "The 4 methods with dispersion agree on the sign, and span 0.84 eV, or 16% of r²SCAN+rVV10's value. RPBE, without dispersion, has the same sign as r²SCAN+rVV10."}, {"quantity": "energy for the atom to leave as its plain halide", "definition": "[the starting surface] → [the surface without its Sc atom and 3 F] + ScF₃", "eV": {"r²SCAN+rVV10": 5.04, "HSE06-D3(BJ)": 5.53, "rev-vdW-DF2": 4.78, "RPBE": 4.57, "ωB97M-V": 5.09}, "agreement": "The 4 methods with dispersion agree on the sign, and span 0.75 eV, or 15% of r²SCAN+rVV10's value. RPBE, without dispersion, has the same sign as r²SCAN+rVV10."}, {"quantity": "energy of the whole removal from this site", "definition": "[the starting surface] + CH₃CN → [the surface without its Sc atom and 3 F] + ScF₃(CH₃CN)", "eV": {"r²SCAN+rVV10": 3.74, "HSE06-D3(BJ)": 4.26, "rev-vdW-DF2": 3.55, "RPBE": 3.53, "ωB97M-V": 3.82}, "agreement": "The 4 methods with dispersion agree on the sign, and span 0.71 eV, or 19% of r²SCAN+rVV10's value. RPBE, without dispersion, has the same sign as r²SCAN+rVV10."}, {"quantity": "energy of the vacancy's healing", "definition": "[the surface without its Sc atom and 3 F] → [the surface without its Sc atom and 3 F, with its other metal atoms free to change sites]", "eV": {"r²SCAN+rVV10": -0.47, "HSE06-D3(BJ)": -0.46, "rev-vdW-DF2": -0.44, "ωB97M-V": -0.5}}, {"quantity": "energy of the whole removal from the bulk crystal", "definition": "[one Sc atom's share of the bulk crystal] + CH₃CN → ScF₃(CH₃CN)", "eV": {"r²SCAN+rVV10": 2.46, "HSE06-D3(BJ)": 2.43, "rev-vdW-DF2": 2.04, "RPBE": 1.44, "ωB97M-V": 2.52}, "agreement": "The 4 methods with dispersion agree on the sign, and span 0.48 eV, or 20% of r²SCAN+rVV10's value. RPBE, without dispersion, has the same sign as r²SCAN+rVV10."}], "notes": ["The energies of leaving and removal are to the vacancy at the atom's own site. Adding the energy of healing gives them once its neighbours have moved. The healed form includes a wider rearrangement of the slab."], "states": {"about": "All of these are r²SCAN+rVV10's, unless a key names another method. An atom's number is its place in the cell, and a bonded neighbour is any atom within about 1.3 times the sum of the covalent radii. A slab's gap and edges are those of the whole thin slab at its k-points, surface states and underside included, so they aren't the material's own. Where a molecule has no bound empty level, its LUMO is a state of its box. The dipole is the whole cell's, and is positive where its positive end is on top. Numbers differ from state to state. Positions are those of the reacting atom, its ligands and their bonded neighbours, or of the atoms around a vacancy, with the vacuum along +z.", "each": [{"state": "the starting surface", "formula": "Sc₃₀F₉₀", "bonded_neighbours_Å": {"Sc23": "F70 1.92, F97 1.98, F98 1.99, F99 1.99, F92 1.99"}, "bonds_that_tie_it_to_the_surface_Å": {"Sc23": [1.92, 1.98, 1.99, 1.99, 1.99]}, "bader_charges_e": {"Sc23": 2.27}, "gap_eV": {"r²SCAN+rVV10": 5.96, "HSE06-D3(BJ)": 7.66}, "band_edges_from_the_vacuum_eV": {"r²SCAN+rVV10": {"highest_filled": -10.08, "lowest_empty": -4.12}, "HSE06-D3(BJ)": {"highest_filled": -11.18, "lowest_empty": -3.52}}, "dipole_e_Å": 0.01, "positions_Å": "Sc23 8.91 1.27 15.91; F70 8.82 1.41 13.99; F92 10.78 0.63 16.08; F97 9.55 3.12 16.28; F98 7.06 1.87 16.30; F99 8.31 -0.61 16.11"}, {"state": "the surface with 1 CH₃CN on its Sc atom", "formula": "Sc₃₀C₂H₃NF₉₀", "other_starts_relaxed_by_dft_lie_higher_by_eV": [0.06, 0.1], "bonded_neighbours_Å": {"Sc23": "F70 1.98, F98 2.00, F97 2.00, F99 2.02, F92 2.02, N121 2.23"}, "bonds_that_tie_it_to_the_surface_Å": {"Sc23": [1.98, 2.0, 2.0, 2.02, 2.02]}, "ligands'_bonds_to_metal_atoms_Å": ["CH₃CN: N121–Sc23 2.23"], "rise_from_its_starting_place_Å": 0.06, "bader_charges_e": {"Sc23": 2.28, "N121": -1.41, "sum over the ligands": 0.09}, "gap_eV": {"r²SCAN+rVV10": 5.96, "HSE06-D3(BJ)": 7.66}, "band_edges_from_the_vacuum_eV": {"r²SCAN+rVV10": {"highest_filled": -9.07, "lowest_empty": -3.11}, "HSE06-D3(BJ)": {"highest_filled": -10.16, "lowest_empty": -2.5}}, "dipole_e_Å": 0.91, "positions_Å": "Sc23 8.91 1.25 15.96; F70 8.80 1.45 13.99; F92 10.83 0.62 15.83; F97 9.55 3.13 16.19; F98 7.02 1.88 16.20; F99 8.26 -0.66 15.83; N121 9.14 0.79 18.13; C122 9.47 0.12 19.01; C123 9.89 -0.74 20.08; H124 9.36 -1.69 19.98; H125 9.67 -0.28 21.04; H126 10.97 -0.89 19.98"}, {"state": "CH₃CN", "formula": "C₂H₃N", "bader_charges_e": {"N1": -1.26}}, {"state": "the surface without its Sc atom and 3 F", "formula": "Sc₂₉F₈₇", "other_starts_relaxed_by_dft_lie_higher_by_eV": [0.4, 0.5, 0.62, 0.79], "bonded_neighbours_Å": {"Sc13": "F39 1.91, F69 2.00, F68 2.00, F70 2.00, F61 2.01", "Sc25": "F100 1.99, F109 2.03, F77 2.04, F90 2.04, F99 2.08, F101 2.21", "Sc23": "F97 2.00, F108 2.01, F95 2.02, F71 2.03, F92 2.11, F96 2.16", "Sc24": "F74 1.98, F98 2.00, F94 2.00, F108 2.13, F97 2.13, F99 2.14", "Sc28": "F86 2.00, F105 2.01, F106 2.03, F89 2.04, F109 2.11, F100 2.14", "F95": "Sc23 2.02, Sc22 2.11", "F90": "Sc25 2.04, Sc29 2.09"}, "gap_eV": {"r²SCAN+rVV10": 5.6, "HSE06-D3(BJ)": 7.32}, "dipole_e_Å": 0.18, "positions_Å": "Sc13 8.92 1.25 11.89; Sc23 7.74 -3.77 15.88; Sc24 6.18 -6.68 15.83; Sc25 3.96 2.60 15.89; Sc28 1.01 4.07 15.81; F90 2.55 1.25 15.30; F95 9.05 -5.18 15.27"}, {"state": "ScF₃(CH₃CN)", "formula": "ScC₂H₃NF₃", "bonded_neighbours_Å": {"Sc1": "F3 1.86, F4 1.86, F2 1.86, N5 2.27"}, "bader_charges_e": {"Sc1": 2.14, "F2": -0.74, "F3": -0.74, "F4": -0.74, "N5": -1.38}, "homo_lumo_gap_eV": {"r²SCAN+rVV10": 6.16, "HSE06-D3(BJ)": 7.7}, "positions_Å": "Sc1 8.55 7.88 10.92; F2 9.45 6.44 10.19; F3 6.87 7.51 11.63; F4 9.59 9.07 11.90; N5 8.04 9.12 9.08; C6 7.79 9.75 8.15; C7 7.49 10.54 6.99; H8 7.97 10.12 6.11; H9 6.41 10.56 6.83; H10 7.84 11.56 7.14"}, {"state": "ScF₃", "formula": "ScF₃", "bonded_neighbours_Å": {"Sc1": "F3 1.84, F4 1.84, F2 1.84"}, "bader_charges_e": {"Sc1": 2.16, "F4": -0.72}}, {"state": "the surface without its Sc atom and 3 F, with its other metal atoms free to change sites", "formula": "Sc₂₉F₈₇", "other_starts_relaxed_by_dft_lie_higher_by_eV": [0.77, 0.79, 0.99, 1.0, 1.0, 1.1, 1.26], "bonded_neighbours_Å": {"Sc29": "F69 1.92, F96 1.96, F97 2.02, F91 2.02, F95 2.12", "F95": "Sc22 2.11, Sc29 2.12", "F69": "Sc29 1.92, Sc13 2.10", "F97": "Sc29 2.02, Sc23 2.17", "F96": "Sc29 1.96, Sc25 2.12", "F91": "Sc29 2.02, Sc26 2.12", "Sc26": "F81 1.95, F103 2.03, F104 2.04, F98 2.08, F109 2.09, F91 2.12", "Sc21": "F63 1.96, F105 2.04, F93 2.07, F107 2.10, F108 2.10, F92 2.10"}, "gap_eV": {"r²SCAN+rVV10": 5.53, "HSE06-D3(BJ)": 7.13}, "dipole_e_Å": 1.14}]}, "notes_on_the_results": {"doubts": ["In the surface without its Sc atom and 3 F, 3 atoms that lay over 6 Å from the site have moved by over 0.9 Å, so its energy includes a wider rearrangement, and may depend on the cell.", "Against the bulk crystal the vacancy costs 1.28 eV in r²SCAN+rVV10 but 1.83 in HSE06-D3(BJ), so its form may be peculiar to the former."]}, "run_times": ["r²SCAN+rVV10 relaxation in our DFT code, with the learned potential PET-MAD choosing the steps, 18 runs (116 to 126 atoms): 44 to 218 s each on 16 vCPUs (AMD EPYC, AMD EPYC 9755, Intel Xeon).", "r²SCAN+rVV10 single point in our DFT code, with a search for lower electronic states, 18 runs (116 to 126 atoms): 87 to 757 s each on 16 vCPUs (AMD EPYC, AMD EPYC 9755, Intel Xeon).", "search for low forms with the learned potential PET-MAD and D3(BJ), 3 runs (116 to 126 atoms): 1,313 to 2,608 s each on 16 vCPUs (AMD EPYC, Intel Xeon).", "search for low forms with the learned potential PET-MAD and D3(BJ), 3 runs (116 to 120 atoms): 1,536 to 3,007 s each on 32 vCPUs (AMD EPYC).", "rev-vdW-DF2 single point in our DFT code, with a search for lower electronic states, 4 runs (116 to 126 atoms): 55 to 161 s each on 16 vCPUs (AMD EPYC, AMD EPYC 9755).", "RPBE single point in our DFT code, with a search for lower electronic states, 4 runs (116 to 126 atoms): 38 to 131 s each on 16 vCPUs (AMD EPYC, AMD EPYC 9755).", "HSE06-D3(BJ) single point in our DFT code, with a search for lower electronic states, 3 runs (116 to 120 atoms): 18 to 24 s each on one H100.", "ωB97M-V single point in our DFT code, with a search for lower electronic states (120 atoms): 54 s on one H200.", "HSE06-D3(BJ) single point in our DFT code, with a search for lower electronic states (126 atoms): 490 s on 16 vCPUs (AMD EPYC).", "a run of our DFT code that needed more memory (126 atoms): 1,504 s on 16 vCPUs (Intel Xeon).", "ωB97M-V single point in our DFT code, with a search for lower electronic states (126 atoms): 3,000 s on 32 vCPUs (Intel Xeon).", "search for a molecule's low forms with the learned potential OrbMol-v2, 3 runs (4 to 10 atoms): 13 to 29 s each on 8 vCPUs (AMD EPYC).", "r²SCAN+rVV10 relaxation of a molecule in our DFT code, with the learned potential OrbMol-v2 choosing the steps, 3 runs (4 to 10 atoms): 16 to 65 s each on 16 vCPUs (AMD EPYC, Intel Xeon).", "r²SCAN+rVV10 single point of a molecule in our DFT code, with a search for lower electronic states, 3 runs (4 to 10 atoms): 37 to 139 s each on 8 vCPUs (AMD EPYC, Intel Xeon).", "rev-vdW-DF2 single point of a molecule in our DFT code, with a search for lower electronic states, 3 runs (4 to 10 atoms): 20 to 51 s each on 8 vCPUs (AMD EPYC).", "RPBE single point of a molecule in our DFT code, with a search for lower electronic states, 3 runs (4 to 10 atoms): 9 to 29 s each on 8 vCPUs (AMD EPYC).", "HSE06-D3(BJ) single point of a molecule in our DFT code, with a search for lower electronic states, 2 runs (4 to 6 atoms): 24 to 26 s each on 8 vCPUs (AMD EPYC).", "a run of our DFT code that needed more memory (6 atoms): 226 s on 8 vCPUs (Intel Xeon).", "ωB97M-V single point of a molecule in our DFT code, with a search for lower electronic states, 2 runs (6 to 10 atoms): 77 to 221 s each on 16 vCPUs (AMD EPYC, Intel Xeon).", "ωB97M-V single point in our DFT code, with a search for lower electronic states, 2 runs (116 atoms): 52 to 58 s each on one H100.", "HSE06-D3(BJ) single point of a molecule in our DFT code, with a search for lower electronic states (10 atoms): 53 s on 16 vCPUs (Intel Xeon).", "ωB97M-V single point of a molecule in our DFT code, with a search for lower electronic states (4 atoms): 60 s on 8 vCPUs (AMD EPYC).", "r²SCAN+rVV10 single point of the bulk crystal in our DFT code, with a search for lower electronic states (4 atoms): 5 s on 16 vCPUs (AMD EPYC).", "rev-vdW-DF2 single point of the bulk crystal in our DFT code, with a search for lower electronic states (4 atoms): 4 s on 16 vCPUs (AMD EPYC).", "RPBE single point of the bulk crystal in our DFT code, with a search for lower electronic states (4 atoms): 5 s on 16 vCPUs (AMD EPYC).", "HSE06-D3(BJ) single point of the bulk crystal in our DFT code, with a search for lower electronic states (4 atoms): 13 s on one H200.", "ωB97M-V single point of the bulk crystal in our DFT code, with a search for lower electronic states (4 atoms): 16 s on one H200."]}